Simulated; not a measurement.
{"formula": "RaBe2N2", "space_group": "I4/mcm", "property": "relaxed structure and formation energy", "method": {"name": "r²SCAN", "program": "dft", "known_error": "On compounds other than oxides and halides in our tests, it missed measured formation enthalpies by 0.06 eV per atom and volumes by 1.6% on average."}, "notes": ["A learned potential took the relaxation's first steps, and DFT finished it. No distortion of lower symmetry was looked for, except any that an order of spins or orbitals brings, so the crystal may be unstable against one.", "The values with spin–orbit coupling rest on a further run, with no atom moved. All the others leave it out.", "The hull is built from a list of measured and predicted phases of these elements, in the same method. Most of those were relaxed by a learned potential and then loosely by DFT, which in a few left the potential's cell as it was.", "The formation energy is relative to bcc Ra, hcp Be and N₂ molecules.", "Our list of phases has no other structure of this formula, so none was compared.", "Nearly all the compounds of Ra from which the hull is built are copies of like elements' compounds, so a missing competing phase is likelier than usual.", "Radium has no stable isotope, so this crystal is radioactive.", "The gap in r²SCAN is typically 20 to 30% too narrow, by our tests."], "values": {"formation_energy_eV_per_atom": -1.041, "energy_above_hull_meV_per_atom": 0, "cohesive_energy_eV_per_atom": 4.77, "band_gap_eV": 1.17, "gap_is_direct": false, "least_direct_gap_eV": 1.24, "density_g_per_cm3": 6.34, "volume_Å3_per_atom": 14.25, "magnetic_order": "none", "formation_energy_with_spin_orbit_eV_per_atom": -1.043, "band_gap_with_spin_orbit_eV": 1.11, "least_direct_gap_with_spin_orbit_eV": 1.11, "dimensions_of_bonding": 3, "is_polar": false, "nearest_neighbours_Å": {"Be–N": 1.65, "Ra–N": 3.06}, "neighbours": {"Ra": "8 N at 3.06 Å", "Be": "3 N (1 at 1.65 and 2 at 1.68 Å) [BeN₃ trigonal plane]", "N": "3 Be (1 at 1.65 and 2 at 1.68 Å) and 4 Ra at 3.06 Å"}, "shortest_distances_of_other_pairs_Å": {"Be–Be": 2.07, "Ra–Be": 3.14}, "lowest_mixture_of_other_formulas": [{"formula": "Be3N2", "space_group": "Ia-3", "share_of_atoms": 0.5, "formation_energy_eV_per_atom": -1.219, "structure_is_from": "the Materials Project"}, {"formula": "Ra2BeN2", "space_group": "I4/mmm", "share_of_atoms": 0.5, "formation_energy_eV_per_atom": -0.684, "structure_is_by_analogy": true}], "energy_above_that_mixture_meV_per_atom": -89}, "structure": {"cell": {"a": 5.671, "c": 8.864}, "sites": [["Ra", "4a", 0, 0, 0.25], ["Be", "8h", 0.1289, 0.6289, 0], ["N", "8h", 0.3346, 0.8346, 0]], "relaxed_in": "r²SCAN", "before_relaxation": {"source": "a guess, made by putting other elements into another crystal's structure, with its cell estimated from like compounds, by learned potentials and a fit to DFT's volumes", "space_group": "I4/mcm", "cell": {"a": 5.683, "c": 8.984}, "sites": [["Ra", "4a", 0, 0, 0.25], ["Be", "8h", 0.1282, 0.6282, 0], ["N", "8h", 0.3338, 0.8338, 0]]}}, "notes_on_the_results": {"notes": ["Through its 8 N, Ra shares faces with 2 Ra, edges with 4 Ra and 8 Be, and corners with 8 Ra and 8 Be. Through its 3 N, Be shares edges with 4 Ra and 1 Be, and corners with 4 Ra and 4 Be (Be–N–Be 142°).", "The relaxed crystal is itself among the listed phases, one built by analogy with a form of BaBe₂N₂.", "No moments survive from a start with parallel spins.", "The band gap is indirect, from a point near k = (0.1, 0.1, 0.46) to Γ. The least direct gap lies at Γ. Here k is in the reciprocal axes of the conventional cell."]}, "run_times": {"relaxation_and_ground_state": ["The learned potential PET-MAD, first guess at the structure, which DFT may not use (10 atoms): 9 s on 4 vCPUs (AMD EPYC).", "r²SCAN single point, 3 runs (10 atoms): from 5 s (75 k-points) to 15 s (7×7×7 k-mesh) on 4 vCPUs (Intel Xeon), summing to 35 s.", "r²SCAN relaxation (10 atoms, 75 k-points, 6 steps): 22 s on 4 vCPUs (Intel Xeon).", "r²SCAN single point with band energies, 2 runs (10 atoms, 75 k-points): 10 s (bands at 64 k-points) and 10 s (bands at 25 k-points) on 4 vCPUs (Intel Xeon).", "r²SCAN+SOC single point with band energies (10 atoms, 75 k-points, bands at 11 k-points): 30 s on 4 vCPUs (Intel Xeon).", "Together these used 7.7 vCPU-minutes."]}}